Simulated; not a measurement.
{"film": "CuAl2", "face": "θ-CuAl₂(101)", "precursor": "Cu(hfac)(vtms)", "co_reactants": ["Al(N(CH3)2)3", "H2"], "abbreviations": {"vtms": "vinyltrimethylsilane, SiC5H12", "Hhfac": "hexafluoroacetylacetone (enol), C5H2O2F6", "hfac": "hexafluoroacetylacetonate, C5HO2F6"}, "about": "A calculated cycle of thermal atomic layer deposition (ALD), in growth on one face of the film itself, so it says nothing of nucleation on another material. Its values are calculated, and use a measurement only where they say so. The precursor and the process may never have been tried, and volatility wasn't calculated. * marks an adsorbed species, (g) a gas and (s) a solid. Formulas show which atoms are joined, and no multiple bonds.", "caveat": "In rev-vdW-DF2's tests of this slab with Cl, CO and an adatom, a finer k-mesh than the energies' moved an energy of adsorption by up to 0.03 eV (2.5%), a wider cell (where the site was the same) by 0.01 eV (1.1%), and more held layers by 0.11 eV (10.4%), where the percentages are of those energies' mean size. By rev-vdW-DF2's static energies this ending would take up more Al even at the film's Al-poor limit, so a lone fragment here binds to a face that would probably be partly covered. The film is taken to be this form of the crystal, though it may grow in another, or be amorphous.", "series": ["Thermal ALD on θ-CuAl₂(101) with Al(N(CH3)2)3 and then H2, in which the metal's precursor changes", "Thermal ALD on θ-CuAl₂(101) from Cu(hfac)(vtms), in which the co-reactant changes", "Thermal ALD from Cu(hfac)(vtms) and Al(N(CH3)2)3 and then H2, in which the film or its face changes"], "conditions": "Cu(hfac)(vtms) at 10 Pa for 2 s, then Al(N(CH3)2)3 at 100 Pa for 10 s, then H2 at 100 Pa for 10 s, each followed by 5 s in vacuum. Single Al(N(CH3)2)3 units are in equilibrium with larger molecules, which are taken to land as such units with no barrier.", "method": {"slab": "The slab was cut from the crystal at rev-vdW-DF2's lattice (a = 6.044, c = 4.870 Å), and is 6.3 Å thick, with its lowest 42% of atoms held and Al and Cu outermost. In rev-vdW-DF2 its surface energy is 20% above that of the lowest face that was tried, (001), at chemical potentials midway between those of the film's equilibria with its two neighbouring solids.", "dft": "Plane-wave PAW DFT in our DFT code. Each adsorbed fragment and each step was calculated alone on a slab about 11 to 14 Å wide. Learned potentials proposed poses and paths, and rev-vdW-DF2 gave the structures and the adsorbates' harmonic vibrations. r²SCAN+rVV10, optB88-vdW and RPBE are single points on those. optB88-vdW is close kin to rev-vdW-DF2, so their agreement shows little. RPBE has no dispersion, and can leave a molecule unbound on those structures, which acts as a false barrier to its landing, so its kinetics means little for bulky precursors.", "network": "The steps were listed by rule: the loss of each ligand, the scissions of small fragments, chosen transfers of H and of ligands, and the ways to volatile products. A step outside that list may be faster. A metal complex or silane that any of our cycles doses is taken only in the pose in which it lands, even where a step makes it on the face. Some have a form that is lower by 0.2 to about 2 eV, so such a step can be far too slow. A larger ligand breaks down only by the one or two routes that a rough search with the learned potential PET-MAD found easiest, and takes H in one order. That choice matters: for one Ru precursor, adding other cycles' carbon fragments cut the growth 7 to 600 times, and the precursor's own deposition thousands of times. The co-reactant by itself runs on all this cycle's steps, which depend on the precursor's ligands, so its own deposit, and whether growth counts as self-limited, can differ greatly between cycles on one face.", "rates": "Harmonic transition-state theory, on the adsorbates' own modes less a saddle's lowest, with those under 50 cm⁻¹ raised to that, and ideal gases with their full entropy. There's no tunnelling, and equivalent paths count once. Diffusion and a molecule's landing in its adsorbed state are assumed to have no barrier. An atom joins or leaves a solid, with no barrier, as a bare adatom. On a flat face a lone one usually lies well above the solid, so the last ligand may leave more easily at a real step or island. A metal atom can also do so with one of the face's O, as at a kink, and in a further run with one halogen. Either can give etching, which may or may not be real. Where DFT's layers of a compound film's own elements, or of Al or Zn, gather into islands, atoms also pass straight between those and the solids, which can speed etching as well as growth, though a step's values are a lone adatom's. Other atoms first have to leave theirs.", "simulation": "Our own mean-field rate equations, with 15 sites a nm² and nothing fitted to measurements, ran from the clean face for up to 100 cycles. Residues can go on building up for thousands, so even a growth that isn't marked as still changing may later fall, or stop. By-products never return, one with a metal, Si or B but no C or H leaves no faster than its vapour pressure in that functional allows (where it isn't also a reactant, and the calculated solids and 100 Pa of O2 can make it up; RPBE's is often many powers of ten above the others', and can give false etching), and the face keeps its structure. In a cycle, residues stay on top and block the face, and a solid that their chemical potentials favour is only noted. The precursor was also run by itself, on the steps that all its cycles on this face share, and once more with its metal's carbides, nitrides, oxides and phosphides free to grow and one atomic layer of the film within reach. Any carbon of its own can also become graphite, with no barrier, in a third such run, and in no other. In those three its own O, and its N except on a nitride, are crowded as its other fragments are. No other solid has a surface of its own, so the model can miss the growth of an oxide that ends a real window. The cycles ended sooner only where they repeated exactly, or were very slow to integrate. Any others are marked as still changing if their deposit varied by over 5% plus 0.005 atoms a nm² in the last 30, unless they swing. A swing's mean can depend on the time steps. The metal and each calculated compound of the film's two elements can grow, with no barrier to nucleation or to mixing, though a bare metal atom reaches a compound only through its pure solid, and one atomic layer of the earlier film can react in each cycle, or in the whole of a reactant's run by itself. Many windows rest on that depth. Bare foreign adatoms that are under 1e-20 a site name no solid, unless the face also holds islands of them, or bare carbon chains.", "crowding": "A fragment's binding weakens as in DFT's layers of it, or of one with the same two or more atoms other than H, and steeply beyond the densest, which a small cell can make too sharp for a large ligand. Any other, and NH3, is raised by the layer's spreading pressure times its van der Waals footprint, and if it's volatile by at most its binding. Any attraction in DFT's layers is left out, unless single atoms gather into islands. A gas with a calculated vapour pressure counts as volatile above 1e-4 Pa, a sharp switch that can itself start or stop the growth. Only this cycle's own layers lend their curves, so another cycle on this face may crowd the same fragment differently. A molecule that may lie on top of the layer takes almost no room, so one that evaporates slowly can pile up past a layer. A metal complex's saddle is raised as its reactants are, and any other by the mean of its two sides. There are no hydrogen bonds between unlike species, so NH3 and H2O are hindered too much. In 5678 of our rev-vdW-DF2 calculations of a fragment or a saddle in a layer of another, made after this rule was chosen, the mean rise was 0.52 eV, and 0.80 eV by this rule, whose mean error was 0.50 eV (77% of the rises' mean size). 40% of those layers were of O, CO, Cl or F, and 75% on pure metals. A full layer can jam, since a step's products need their whole size in it, which can give a false lack of growth. Growth can be very sensitive to those sizes: making one residue 7% smaller cut one cycle's a hundredfold, and giving fragments that differ only in H their own sizes, in place of one, moved some onsets by over 200 K, in several functionals alike. The model also assumes that H crowds only H, that bare metal atoms crowd only each other, that a co-reactant's own O, N, halogen, Si, B, Al or Zn species crowd only each other (but for O beside a halide or oxide precursor), and that all the rest crowd each other. In DFT's layers those groups do crowd each other. The assumption stands in for a real layer's defects and for reactions on top of it, so the groups' amounts can add up to more than a real face holds. One further run has a single group. Where a layer was calculated in two cells, and its lone fragment binds more strongly in the wider one than in the narrower, that gain is left out, as is any smaller repulsion."}, "checks_against_measurements": ["This model missed our pass mark against published processes (70% of each outcome right, and temperatures within 50 K, better than guessing their median and 75% in order). So did an earlier version, whose cases guided its changes. It ran at its own doses, on flat faces, and is fitted to no case, but wasn't built blind to any. Growth counted, self-limited or not, at any temperature that the paper tried, unless one foreign solid stayed favoured. The figures are rev-vdW-DF2's. Its new cases are too few for a pass. Of 6 processes that grew the metal, it grew it in 3, but all of those are just old cases with one more dose. In 6 that grew an oxide or a nitride, it grew no metal, but nothing else either. For 7 precursors, its temperatures of decomposition were a mean 219 K from the published ones (42% of the absolute temperature; +162 K with its sign), or 120 K (23%; +40 K) if their carbon can become graphite, against 85 K for guessing their median. Many of the published ones are only upper bounds, and one is disputed. On the old cases, which are no test of the changes, it grew the metal in 19 of the 24 that did (RPBE in 4, and rev-vdW-DF2 in 2 if every adsorbate crowds every other), and wrongly in 3 of the 11 that didn't. It was off by 78 K (16%; +58 K) in 18 lowest reported temperatures of growth, against 47 K for guessing, and by 267 K (50%; +255 K) in 8 of decomposition, or 126 K (24%; +37 K) with graphite, against 86 K. Temperatures outside 50 to 650 °C count as those ends, and without graphite 9 of the 15 precursors didn't decompose below 650 °C. Most of the processes that grew the metal burn the ligands of Ru, Rh or Ir, and none confirms the model's growth from a chloride, or of a silicide or an aluminide.", "The model also missed our pass mark on published processes for Co, Cu, Ni, Pt, W and four nitrides, with no silicide or aluminide among them. They were listed beforehand, but the model was then changed after runs on closely related cycles, and a few weren't calculated. In rev-vdW-DF2 it grew the metal in 13 of 15 that did (7 if every adsorbate crowds every other, and 4 in RPBE), though two of those were only a Cu precursor's own decomposition. The count stayed at 13 until more of nitrogen's steps were added, which made it 14, but that came after these results had been seen, so the gain is no test. It grew the metal in just 2 of 12 more that had been set aside as poorer tests. It grew a conducting nitride in 2 of 10 that did, and only from 450 °C. Of 28 that gave an oxide, another nitride or nothing, it wrongly grew the conductor in 11 (4 with that crowding), and nothing in 14. With O₂ or O₃ as the only co-reactant, all 12 processes of Co, Cu, Ni and W really gave oxides, but it gave the metal in 7. It was off by a mean 122 K (23% of the absolute temperature; +89 K with its sign) in 11 lowest reported temperatures of growth, most of all on the nitrides, against 79 K for guessing their median. In 11 temperatures of decomposition, many only bounds and none on Cu or Ni, it was off by 264 K (51%; +264 K), or 135 K (26%; +84 K) with graphite, against 66 K. Those figures count as 650 °C the 2 that didn't grow below that, and the 7 that didn't decompose (1 with graphite).", "Against the tabulated enthalpies of 26 whole reactions of 12 precursors (halides, carbonyls and RuO₄), for each molecule of precursor, the mean absolute error was 1.57 eV (47% of the mean size) in rev-vdW-DF2, 1.59 (47%) in r²SCAN+rVV10, 1.94 (57%) in optB88-vdW and 1.76 (52%) in RPBE. Every one was too far uphill in every method, so the methods' spread doesn't show this error. VASP repeated three of them in all but RPBE, and was a further 0.05 to 0.36 eV uphill (2% to 13% of the error). In rev-vdW-DF2, 93 differences between them of over 0.3 eV (5.1 on average) were 15% off, and 95% had the right sign. So rev-vdW-DF2 missed our pass mark (0.5 eV and 15%). For 3 that burn two precursors' ligands, the mean absolute error was 5.53 eV (8.9% of the mean size) in rev-vdW-DF2, 4.46 (7.1%) in r²SCAN+rVV10, 5.67 (9.1%) in optB88-vdW and 4.88 (7.8%) in RPBE. So rev-vdW-DF2 missed our pass mark (the same).", "Against 15 barriers of small molecules on Ru, Rh, Ir and NiAl, derived from measurements (three are those of functionals that match molecular beams, one of them RPBE), the mean absolute error was 0.41 eV (46% of the mean size) in rev-vdW-DF2, 0.50 (55%) in r²SCAN+rVV10, 0.35 (39%) in optB88-vdW and 0.16 (18%) in RPBE. On average rev-vdW-DF2 put the 7 from the gas 0.56 eV (77%) too low, the 5 splittings on the surface 0.29 eV (31%) too low and the 3 recombinations 0.28 eV (22%) too high. In rev-vdW-DF2, 29 differences between them of over 0.2 eV (0.87 on average) were 58% off, and 86% had the right sign. So rev-vdW-DF2 missed our pass mark (0.2 eV and 25%, with differences under 50% off and 85% right in sign). RPBE met it. Trends between faces are barely tested. No measured case had a halogen, a precursor or a large ligand, or was on Mo or a silicide.", "Against 9 binding energies of H, O and small molecules on Ru, Rh and Ir, derived from measurements, the mean absolute error was 0.33 eV (29% of the mean size) in rev-vdW-DF2, 0.49 (43%) in r²SCAN+rVV10, 0.33 (29%) in optB88-vdW and 0.29 (25%) in RPBE. In rev-vdW-DF2, all of them were too strong. RPBE's error is mostly that of NH₃ and two alkanes, which it binds too weakly or not at all. In rev-vdW-DF2, 7 differences between them of over 0.2 eV (0.61 on average) were 25% off, and 100% had the right sign. So rev-vdW-DF2 missed our pass mark (0.2 eV and 25%, with differences under 50% off and 85% right in sign). Trends between faces are barely tested. No measured case had a halogen, a precursor or a large ligand, or was on Mo or a compound."], "this_network": {"fragments": 134, "steps": {"with a saddle": 190, "with no saddle on their lowest proposed path": 1, "with an estimated top": 1, "dropped, since a fragment of theirs falls apart by itself": 1}, "layers": 23}, "how_steps_are_given": "Each functional's list is the reaction energy and the barrier (electronic, in eV), and log10 of the rate constant per second at 200, 300 and 400 °C. All are for the bare face, and count from reactants that lie apart, so crowding changes them. A rate is the constant times each reactant's coverage, and a landing's is for one site at its dose's pressure. The bonds and the prefactor are rev-vdW-DF2's, and the prefactor goes with the electronic barrier at 300 °C. The lists of fastest steps rank only scissions, chosen transfers and desorption, and not additions or most other reverse steps, which may be faster.", "cycle": {"simulation": "rev-vdW-DF2's at 400 °C", "outcome": "no growth of CuAl2, with solid Al2O3 favoured; the co-reactant by itself, from the clean face, goes on depositing its own metal", "route": "A closed route for one unit of film, which doesn't run at any useful rate. It's pieced together from the commonest steps in any of that simulation's cycles, with a preference for taking up a co-reactant and for ordinary by-products.", "net": {"reaction": "Cu(hfac)(vtms)(g) + 3/2 [Al(N(CH3)2)3]2(g) + 7/2 H2(g) → CuAl2(s) + Al(N(CH3)2)2(hfac)(g) + vtms(g) + 7 HN(CH3)2(g)", "electronic energy, and free energy at 200, 300 and 400 °C with each gas at 1 bar, in eV": {"rev-vdW-DF2": [2.1, -0.66, -1.32, -1.97], "r²SCAN+rVV10": [2.19, -0.56, -1.23, -1.87], "optB88-vdW": [2.95, 0.19, -0.48, -1.12], "RPBE": [-0.59, -3.35, -4.01, -4.66]}, "agreement": "The functionals agree on the sign at 300 °C, where they differ by up to 3.53 eV, or 201% of its mean size.", "by_other_methods": {"about": "Enthalpy at 298 K, partly from measurement. The gases and the solid's free atoms are in each method, in Gaussians, with rev-vdW-DF2's vibrations. The atoms condense by their elements' measured enthalpies of sublimation (CRC Handbook, 2000), and a compound forms from its elements in rev-vdW-DF2. It has no spin–orbit coupling, whose lowering of a heavy atom would put deposition further downhill. No rate or simulation uses it. Against the tabulated enthalpies of 12 reductions of gaseous halides and oxides by H₂, the mean absolute error was 0.46 eV (20% of the mean size) in ωB97M-V, 0.55 (23%) in ωB97M(2) and 0.35 (15%) in CCSD(T). So ωB97M-V missed our pass mark (0.5 eV and 15%). On the 26 reactions by which the slabs' methods were checked, the mean absolute error was 0.72 eV (21% of the mean size) in ωB97M-V, 0.85 (25%) in ωB97M(2) and 0.32 (9.4%) in CCSD(T). On the 3 that burn ligands, the mean absolute error was 1.68 eV (2.7% of the mean size) in ωB97M-V, 1.68 (2.7%) in ωB97M(2) and 0.32 (2.1%) in CCSD(T) (on the 1 that gave a value). No scored case had Rh or Ir.", "enthalpy_at_25_°C_eV": {"ωB97M-V": 3.09, "ωB97M(2)": 3.37}}}, "doses": [{"dose": "Cu(hfac)(vtms)", "sum": "13/14 CuAl2(s) + Cu(hfac)(vtms)(g) → 3/14 Cu9Al4(s) + Al(hfac)* + vtms(g)", "steps": [{"step": "Cu(hfac)(vtms)(g) → Cu(hfac)(vtms)*", "rev-vdW-DF2": [-2.15, 0.0, 3.6, 3.6, 3.5], "r²SCAN+rVV10": [-2.47, 0.0, 3.6, 3.6, 3.5], "optB88-vdW": [-2.48, 0.0, 3.6, 3.6, 3.5], "RPBE": [-0.21, 0.0, 0.0, -0.2, -0.4]}, {"step": "Cu(hfac)(vtms)* → Cu(vtms)* + hfac*", "rev-vdW-DF2": [-0.94, 0.07, 11.9, 12.1, 12.1], "r²SCAN+rVV10": [-1.11, 0.13, 11.2, 11.5, 11.7], "optB88-vdW": [-0.77, 0.06, 12.0, 12.1, 12.2], "RPBE": [-0.21, 0.0, 13.0, 13.1, 13.1], "bonds_at_the_saddle": "Cu–O 2.63 Å", "log10_prefactor": 12.6}, {"step": "Cu(vtms)* → Cu* + vtms*", "rev-vdW-DF2": [-0.04, 0.39, 8.2, 8.9, 9.4], "r²SCAN+rVV10": [0.06, 0.54, 6.6, 7.6, 8.3], "optB88-vdW": [-0.13, 0.3, 9.2, 9.8, 10.1], "RPBE": [0.0, 0.48, 7.3, 8.1, 8.7], "bonds_at_the_saddle": "Cu–C 3.09 Å", "log10_prefactor": 12.4}, {"step": "vtms* → vtms(g)", "rev-vdW-DF2": [0.89, 0.89, 8.9, 10.5, 11.5], "r²SCAN+rVV10": [1.03, 1.03, 7.4, 9.3, 10.5], "optB88-vdW": [0.98, 0.98, 8.0, 9.7, 10.9], "RPBE": [-0.17, 0.0, 13.0, 13.1, 13.1], "log10_prefactor": 18.3}, {"step": "Cu* → Cu(s)", "reaction_energy_eV": {"rev-vdW-DF2": 0.0, "r²SCAN+rVV10": 0.02, "optB88-vdW": -0.02, "RPBE": 0.13}}, {"step": "9/14 CuAl2(s) → 1/14 Cu9Al4(s) + Al*", "times": "1/5", "reaction_energy_eV": {"rev-vdW-DF2": 0.14, "r²SCAN+rVV10": 0.04, "optB88-vdW": 0.16, "RPBE": 0.14}}, {"step": "Al* + hfac* → Al(hfac)*", "rev-vdW-DF2": [-0.46, 0.84, 5.2, 6.8, 7.9], "r²SCAN+rVV10": [-0.42, 0.98, 3.7, 5.6, 6.9], "optB88-vdW": [-0.48, 0.83, 5.3, 6.9, 8.0], "RPBE": [-0.91, 0.09, 13.0, 13.1, 13.1], "bonds_at_the_saddle": "Al–O 2.29 Å", "log10_prefactor": 14.2}, {"step": "4 Cu(s) + Al* → Cu4Al(s)", "times": "1/4", "reaction_energy_eV": {"rev-vdW-DF2": -0.59, "r²SCAN+rVV10": -0.56, "optB88-vdW": -0.6, "RPBE": -0.64}}, {"step": "9/7 Cu4Al(s) + Al* → 4/7 Cu9Al4(s)", "times": "0.1944", "reaction_energy_eV": {"rev-vdW-DF2": -0.86, "r²SCAN+rVV10": -0.88, "optB88-vdW": -0.8, "RPBE": -0.81}}, {"step": "CuAl2(s) → CuAl(s) + Al*", "times": "4/5", "reaction_energy_eV": {"rev-vdW-DF2": 0.08, "r²SCAN+rVV10": -0.05, "optB88-vdW": 0.08, "RPBE": 0.08}}, {"step": "9/5 CuAl(s) → 1/5 Cu9Al4(s) + Al*", "times": "4/9", "reaction_energy_eV": {"rev-vdW-DF2": 0.27, "r²SCAN+rVV10": 0.21, "optB88-vdW": 0.3, "RPBE": 0.26}}]}, {"dose": "Al(N(CH3)2)3", "sum": "18/7 CuAl2(s) + Al(hfac)* + 3/2 [Al(N(CH3)2)3]2(g) → 2/7 Cu9Al4(s) + Al(N(CH3)2)2(hfac)(g) + 7 Al(N(CH3)2)*", "steps": [{"step": "[Al(N(CH3)2)3]2(g) → 2 Al(N(CH3)2)3*", "times": "3/2", "rev-vdW-DF2": [-2.9, 0.0, 4.7, 4.6, 4.3], "r²SCAN+rVV10": [-3.29, 0.0, 4.7, 4.6, 4.5], "optB88-vdW": [-2.97, 0.0, 4.7, 4.6, 4.5], "RPBE": [-0.58, 0.0, -1.5, -3.8, -5.4]}, {"step": "Al(N(CH3)2)3* → Al(N(CH3)2)2* + N(CH3)2*", "times": "3", "rev-vdW-DF2": [-0.05, 0.47, 8.3, 9.1, 9.7], "r²SCAN+rVV10": [-0.18, 0.5, 8.0, 8.9, 9.5], "optB88-vdW": [0.11, 0.47, 8.2, 9.1, 9.7], "RPBE": [0.03, 0.38, 9.2, 9.9, 10.4], "bonds_at_the_saddle": "Al–N 3.08 Å", "log10_prefactor": 13.3}, {"step": "Al(N(CH3)2)2* → Al(N(CH3)2)* + N(CH3)2*", "times": "3", "rev-vdW-DF2": [-0.12, 0.39, 9.3, 10.0, 10.5], "r²SCAN+rVV10": [-0.28, 0.49, 8.2, 9.1, 9.7], "optB88-vdW": [-0.08, 0.38, 9.4, 10.1, 10.5], "RPBE": [-0.19, 0.21, 11.3, 11.6, 11.9], "bonds_at_the_saddle": "Al–N 2.91 Å", "log10_prefactor": 13.4}, {"step": "Al(hfac)* + N(CH3)2* → Al(N(CH3)2)(hfac)*", "rev-vdW-DF2": [-0.58, 0.47, 8.5, 9.4, 10.0], "r²SCAN+rVV10": [-0.52, 0.56, 7.6, 8.6, 9.3], "optB88-vdW": [0.37, 9.6, 10.3, 10.7], "RPBE": [-0.54, 0.44, 8.9, 9.7, 10.3], "bonds_at_the_saddle": "Al–N 3.21 Å", "log10_prefactor": 13.5}, {"step": "Al(N(CH3)2)(hfac)* + N(CH3)2* → Al(N(CH3)2)2(hfac)*", "rev-vdW-DF2": [0.77, 1.07, 1.6, 3.6, 5.1], "r²SCAN+rVV10": [1.02, 1.21, 0.2, 2.5, 4.1], "optB88-vdW": [0.63, 1.07, 1.7, 3.7, 5.1], "RPBE": [0.68, 0.68, 6.2, 7.5, 8.5], "bonds_at_the_saddle": "Al–N 2.80 Å", "log10_prefactor": 13.1}, {"step": "Al(N(CH3)2)2(hfac)* → Al(N(CH3)2)2(hfac)(g)", "rev-vdW-DF2": [2.34, 2.34, -4.0, 0.2, 3.2], "r²SCAN+rVV10": [2.64, 2.64, -7.2, -2.4, 0.9], "optB88-vdW": [2.65, 2.65, -7.3, -2.5, 0.8], "RPBE": [0.1, 0.1, 13.0, 13.1, 13.1], "log10_prefactor": 20.8}, {"step": "9/14 CuAl2(s) → 1/14 Cu9Al4(s) + Al*", "times": "4", "values": "as above"}, {"step": "Al* + N(CH3)2* → Al(N(CH3)2)*", "times": "4", "rev-vdW-DF2": [0.01, 0.54, 7.5, 8.5, 9.2], "r²SCAN+rVV10": [0.09, 0.79, 4.8, 6.3, 7.3], "optB88-vdW": [0.01, 0.51, 7.8, 8.7, 9.4], "RPBE": [0.0, 0.44, 8.6, 9.4, 10.0], "bonds_at_the_saddle": "Al–N 2.95 Å", "log10_prefactor": 13.3}]}, {"dose": "H2", "sum": "1/2 Cu9Al4(s) + 7 Al(N(CH3)2)* + 7/2 H2(g) → 9/2 CuAl2(s) + 7 HN(CH3)2(g)", "steps": [{"step": "H2(g) → H2*", "times": "7/2", "rev-vdW-DF2": [-0.04, 0.0, 5.8, 5.7, 5.7], "r²SCAN+rVV10": [-0.04, 0.0, 5.8, 5.7, 5.7], "optB88-vdW": [-0.06, 0.0, 5.8, 5.7, 5.7], "RPBE": [0.01, 0.01, 5.8, 5.7, 5.7]}, {"step": "H2* → 2 H*", "times": "7/2", "rev-vdW-DF2": [-0.45, 0.68, 3.5, 4.6, 5.3], "r²SCAN+rVV10": [-0.78, 0.42, 6.2, 6.8, 7.3], "optB88-vdW": [-0.41, 0.79, 2.3, 3.6, 4.5], "RPBE": [-0.34, 0.83, 2.0, 3.3, 4.3], "bonds_at_the_saddle": "H–H 1.23 Å", "log10_prefactor": 10.6}, {"step": "Al(N(CH3)2)* + H* → Al* + HN(CH3)2*", "times": "7", "note": "Its top is the highest of several saddles.", "rev-vdW-DF2": [0.2, 0.2, 2.7, 4.4], "r²SCAN+rVV10": [0.23, 1.51, -1.3, 1.4, 3.4], "optB88-vdW": [0.23, 1.42, -0.3, 2.3, 4.1], "RPBE": [0.06, 1.18, 2.2, 4.3, 5.8], "bonds_at_the_saddle": "Al–N 1.89 Å, N–H 1.59 Å", "log10_prefactor": 14.7}, {"step": "HN(CH3)2* → HN(CH3)2(g)", "times": "7", "rev-vdW-DF2": [1.13, 1.13, 5.5, 7.3, 8.6], "r²SCAN+rVV10": [1.36, 1.36, 3.1, 5.4, 7.0], "optB88-vdW": [1.16, 1.16, 5.2, 7.1, 8.4], "RPBE": [0.45, 0.45, 12.7, 13.1, 13.1], "log10_prefactor": 17.3}, {"step": "1/14 Cu9Al4(s) + Al* → 9/14 CuAl2(s)", "times": "7", "reaction_energy_eV": {"rev-vdW-DF2": -0.14, "r²SCAN+rVV10": -0.04, "optB88-vdW": -0.16, "RPBE": -0.14}}]}]}, "competing_reactions": {"fastest_steps_of_each_reactant_and_ligand": {"Cu(hfac)(vtms)*": [{"step": "Cu(hfac)(vtms)* → Cu(vtms)* + hfac*", "values": "as above"}, {"step": "Cu(hfac)(vtms)* → Cu(hfac)* + vtms*", "rev-vdW-DF2": [-0.89, 0.24, 10.6, 11.0, 11.4], "r²SCAN+rVV10": [-1.03, 0.25, 10.4, 10.9, 11.3], "optB88-vdW": [-0.76, 0.25, 10.5, 11.0, 11.3], "RPBE": [-0.45, 0.2, 11.0, 11.4, 11.7], "bonds_at_the_saddle": "Cu–C 2.54 Å", "log10_prefactor": 13.1}, {"step": "Cu(hfac)(vtms)* + H* → Cu(vtms)* + Hhfac*", "note": "Its top isn't a converged saddle, but is held where a learned potential's was.", "rev-vdW-DF2": [-0.34, 0.75, 5.8, 7.2, 8.1], "r²SCAN+rVV10": [-0.51, 1.2, 1.1, 3.3, 4.8], "optB88-vdW": [-0.09, 0.84, 4.9, 6.4, 7.5], "RPBE": [-0.13, 1.02, 3.0, 4.8, 6.1], "log10_prefactor": 13.8}, {"step": "Cu(hfac)(vtms)* → Cu(hfac)(vtms)(g)", "rev-vdW-DF2": [2.15, 2.15, -4.1, -0.2, 2.5], "r²SCAN+rVV10": [2.47, 2.47, -7.5, -3.0, 0.1], "optB88-vdW": [2.48, 2.48, -7.6, -3.1, 0.0], "RPBE": [0.21, 0.21, 13.0, 13.1, 13.1], "log10_prefactor": 18.7}], "Al(N(CH3)2)3*": [{"step": "Al(N(CH3)2)3* → Al(N(CH3)2)2* + N(CH3)2*", "values": "as above"}, {"step": "Al(N(CH3)2)3* → Al(N(CH3)2)3(g)", "rev-vdW-DF2": [2.4, 2.4, -5.8, -1.6, 1.4], "r²SCAN+rVV10": [2.7, 2.7, -9.1, -4.2, -0.9], "optB88-vdW": [2.5, 2.5, -7.0, -2.5, 0.6], "RPBE": [0.72, 0.72, 12.1, 13.1, 13.1], "log10_prefactor": 19.5}], "H2*": [{"step": "H2* → H2(g)", "rev-vdW-DF2": [0.04, 0.04, 11.5, 11.4, 11.4], "r²SCAN+rVV10": [0.04, 0.04, 11.6, 11.5, 11.4], "optB88-vdW": [0.06, 0.06, 11.4, 11.3, 11.3], "RPBE": [-0.01, 0.0, 12.1, 11.9, 11.7], "log10_prefactor": 11.8}, {"step": "H2* → 2 H*", "values": "as above"}], "vtms*": [{"step": "vtms* → vtms(g)", "values": "as above"}, {"step": "vtms* → Si(CH3)3* + CH2CH*", "rev-vdW-DF2": [0.06, 1.19, -0.6, 1.6, 3.2], "r²SCAN+rVV10": [-0.11, 1.13, 0.1, 2.2, 3.7], "optB88-vdW": [0.13, 1.31, -1.8, 0.6, 2.3], "RPBE": [0.03, 1.38, -2.5, 0.0, 1.8], "bonds_at_the_saddle": "C–Si 2.52 Å", "log10_prefactor": 12.2}, {"step": "vtms* → Si(CH3)2(CHCH2)* + CH3*", "rev-vdW-DF2": [0.2, 1.44, -2.0, 0.6, 2.5], "r²SCAN+rVV10": [0.04, 1.28, -0.4, 2.0, 3.7], "optB88-vdW": [0.24, 1.55, -3.2, -0.3, 1.7], "RPBE": [0.37, 1.65, -4.2, -1.2, 1.0], "bonds_at_the_saddle": "Si–C 2.48 Å", "log10_prefactor": 13.3}], "hfac*": [{"step": "hfac* → CF2C(O)CHC(CF3)O* + F*", "rev-vdW-DF2": [-1.23, 0.25, 10.7, 11.1, 11.4], "r²SCAN+rVV10": [-1.19, 0.29, 10.3, 10.8, 11.2], "optB88-vdW": [-1.32, 0.21, 11.2, 11.5, 11.8], "RPBE": [-1.88, 0.27, 10.5, 11.0, 11.3], "bonds_at_the_saddle": "C–F 1.96 Å", "log10_prefactor": 13.3}, {"step": "hfac* → CF3CCHC(CF3)O* + O*", "note": "In DFT further bonds parted beyond its top.", "rev-vdW-DF2": [-1.4, 0.42, 9.0, 9.7, 10.2], "r²SCAN+rVV10": [-1.34, 0.51, 8.0, 8.9, 9.5], "optB88-vdW": [-1.56, 0.36, 9.6, 10.2, 10.6], "RPBE": [-1.53, 0.56, 7.5, 8.5, 9.2], "bonds_at_the_saddle": "C–O 1.84 Å", "log10_prefactor": 13.4}, {"step": "hfac* → CF3C(O)CC(CF3)O* + H*", "rev-vdW-DF2": [0.4, 1.56, -1.8, 0.8, 2.7], "r²SCAN+rVV10": [0.22, 1.52, -1.3, 1.3, 3.1], "optB88-vdW": [0.38, 1.63, -2.5, 0.2, 2.2], "RPBE": [0.41, 1.61, -2.3, 0.4, 2.4], "bonds_at_the_saddle": "C–H 1.63 Å", "log10_prefactor": 14.6}], "N(CH3)2*": [{"step": "N(CH3)2* → CH3NCH2* + H*", "rev-vdW-DF2": [0.49, 1.55, -1.5, 1.1, 3.0], "r²SCAN+rVV10": [0.46, 1.64, -2.4, 0.3, 2.3], "optB88-vdW": [0.47, 1.54, -1.4, 1.2, 3.0], "RPBE": [0.62, 1.59, -1.9, 0.8, 2.7], "bonds_at_the_saddle": "C–H 1.85 Å", "log10_prefactor": 14.7}]}, "the_precursor_alone": {"about": "One dose and purge of the precursor on the clean face at 400 °C, in rev-vdW-DF2's simulation.", "gases_given_off_less_taken_up_per_nm2": {"Cu(hfac)(vtms)(g)": -1.2, "vtms(g)": 1.2}, "left_on_each_nm2": {"F*": 7.3, "Al*": 4.3, "O*": 2.1, "CCCHCC*": 0.86, "Cu*": 0.63, "CCCHC(C)O*": 0.35}, "one_of_its_routes": "CuAl2(s) + Cu(hfac)(vtms)(g) → 2 CuAl(s) + vtms(g) + CCCHC(C)O* + 6 F* + O*", "steps": [{"step": "Cu(hfac)(vtms)(g) → Cu(hfac)(vtms)*", "values": "as above"}, {"step": "Cu(hfac)(vtms)* → Cu(vtms)* + hfac*", "values": "as above"}, {"step": "hfac* → CF2C(O)CHC(CF3)O* + F*", "values": "as above"}, {"step": "CF2C(O)CHC(CF3)O* → CF3C(O)CHC(CF)O* + F*", "rev-vdW-DF2": [-2.23, 0.25, 9.6, 10.0, 10.2], "r²SCAN+rVV10": [-2.35, 0.23, 9.8, 10.1, 10.3], "optB88-vdW": [-2.3, 0.21, 10.0, 10.3, 10.4], "RPBE": [-2.09, 0.58, 6.1, 7.0, 7.7], "bonds_at_the_saddle": "C–F 1.57 Å", "log10_prefactor": 12.1}, {"step": "CF3C(O)CHC(CF)O* → CF2C(O)CHC(CF)O* + F*", "rev-vdW-DF2": [-0.65, 0.61, 6.7, 7.7, 8.5], "r²SCAN+rVV10": [-0.86, 0.71, 5.5, 6.8, 7.7], "optB88-vdW": [-0.73, 0.58, 7.0, 8.0, 8.7], "RPBE": [-0.32, 0.84, 4.2, 5.7, 6.8], "bonds_at_the_saddle": "C–F 1.67 Å", "log10_prefactor": 13.1}, {"step": "CF2C(O)CHC(CF)O* → CC(O)CHC(CF2)O* + F*", "rev-vdW-DF2": [-2.23, 0.18, 11.1, 11.3, 11.5], "r²SCAN+rVV10": [-2.35, 0.39, 8.9, 9.5, 9.9], "optB88-vdW": [-2.3, 0.12, 11.8, 11.9, 12.0], "RPBE": [-2.06, 0.28, 10.0, 10.5, 10.8], "bonds_at_the_saddle": "C–F 1.75 Å", "log10_prefactor": 12.9}, {"step": "Cu(vtms)* → Cu* + vtms*", "values": "as above"}, {"step": "CC(O)CHC(CF2)O* → CCCHC(CF2)O* + O*", "rev-vdW-DF2": [-1.09, 0.8, 5.4, 6.9, 7.9], "r²SCAN+rVV10": [-0.86, 1.1, 2.2, 4.3, 5.7], "optB88-vdW": [-1.24, 0.71, 6.3, 7.6, 8.6], "RPBE": [-0.98, 0.67, 6.7, 8.0, 8.9], "bonds_at_the_saddle": "C–O 1.97 Å", "log10_prefactor": 13.9}, {"step": "vtms* → vtms(g)", "values": "as above"}, {"step": "CCCHC(CF2)O* → CCCHC(CF)O* + F*", "rev-vdW-DF2": [-1.53, 0.48, 7.6, 8.4, 9.0], "r²SCAN+rVV10": [-1.96, 0.33, 9.3, 9.8, 10.1], "optB88-vdW": [-1.62, 0.47, 7.8, 8.6, 9.1], "RPBE": [-1.38, 0.8, 4.2, 5.6, 6.6], "bonds_at_the_saddle": "C–F 1.73 Å", "log10_prefactor": 12.6}, {"step": "CCCHC(CF)O* → CCCHC(C)O* + F*", "rev-vdW-DF2": [-1.94, 5.5, 6.7, 7.6], "r²SCAN+rVV10": [-2.04, 0.83, 4.0, 5.5, 6.5], "optB88-vdW": [-2.03, 0.63, 6.2, 7.3, 8.0], "RPBE": [-2.03, 0.98, 2.5, 4.2, 5.4], "bonds_at_the_saddle": "C–F 1.71 Å", "log10_prefactor": 12.8}, {"step": "Cu* → Cu(s)", "values": "as above"}, {"step": "CuAl2(s) → CuAl(s) + Al*", "values": "as above"}, {"step": "Cu(s) + Al* → CuAl(s)", "reaction_energy_eV": {"rev-vdW-DF2": -0.46, "r²SCAN+rVV10": -0.43, "optB88-vdW": -0.48, "RPBE": -0.46}}]}, "by_thermodynamics": {"about": "Each reactant's most favourable overall reaction by itself or with the film, whatever its rate, among the calculated solids and this network's gases, by rev-vdW-DF2's free energy at 300 °C.", "Cu(hfac)(vtms)": {"reaction": "49/3 CuAl2(s) + Cu(hfac)(vtms)(g) → 2/3 Al2O3(s) + 3 Al4C3(s) + 2 AlF3(s) + 52/3 CuAl(s) + SiC(s) + 13/2 H2(g)", "electronic energy, and free energy at 200, 300 and 400 °C with each gas at 1 bar, in eV": {"rev-vdW-DF2": [-26.06, -28.66, -28.89, -29.12], "r²SCAN+rVV10": [-29.19, -31.79, -32.02, -32.25], "optB88-vdW": [-29.01, -31.61, -31.84, -32.07], "RPBE": [-19.35, -21.95, -22.18, -22.41]}, "agreement": "The functionals agree on the sign at 300 °C, where they differ by up to 9.84 eV, or 34% of its mean size."}, "Al(N(CH3)2)3": {"reaction": "20 CuAl2(s) + [Al(N(CH3)2)3]2(g) → 4 Al4C3(s) + 20 CuAl(s) + 6 AlN(s) + 18 H2(g)", "electronic energy, and free energy at 200, 300 and 400 °C with each gas at 1 bar, in eV": {"rev-vdW-DF2": [-13.67, -25.61, -27.24, -28.9], "r²SCAN+rVV10": [-15.95, -27.9, -29.53, -31.19], "optB88-vdW": [-16.88, -28.82, -30.45, -32.11], "RPBE": [-7.73, -19.67, -21.3, -22.96]}, "agreement": "The functionals agree on the sign at 300 °C, where they differ by up to 9.15 eV, or 34% of its mean size."}, "H2": "none"}, "decomposition_in_the_gas": {"method": "Single points in Gaussian bases in our DFT code, on PBE0-D3(BJ) structures, for the single steps that a search with the learned potential OrbMol-v2 found likeliest. Saddles have transition-state theory's rates, and bonds that break without one a ceiling, from rejoining at every collision. The rates are for 10 Pa of the vapour in 100 Pa of N2, and are forward ones alone, so less is lost where the products rejoin. Surfaces, chains and routes of several steps aren't counted, and can be far faster. Against 5 measured rates of silanes' and aluminium alkyls' eliminations at high pressure, the rates were off by a mean factor of 18.1 in ωB97M-V, 19.8 in PBE0-D3(BJ) and 86.0 in r²SCAN-D4. As free-energy barriers, in ωB97M-V, 8 differences between them of over 0.2 eV (0.68 on average) were 29% off, and 100% had the right sign. So ωB97M-V missed our pass mark (tenfold, with differences under 50% off and 85% right in sign). No transition metal's rate was checked, nor the slowing at low pressure. These rates aren't in the simulation.", "Cu(hfac)(vtms)": {"fastest_at_400_°C": "Cu(hfac)(vtms) → Cu(hfac) + vtms", "log10 of a ceiling on the calculated channels' forward rate per second at 200, 300 and 400 °C": {"ωB97M-V": [1.1, 4.4, 6.4], "PBE0-D3(BJ)": [-0.4, 3.1, 5.6], "r²SCAN-D4": [-4.1, 0.1, 3.0], "ωB97M(2)": [-2.0, 1.8, 4.5], "CCSD(T)": [-1.2, 2.4, 5.0]}}, "Al(N(CH3)2)3": {"fastest_at_400_°C": "Al(N(CH3)2)3 → AlH(N(CH3)2)2 + CH3NCH2", "doubts": ["These are the rates of the route through single Al(N(CH3)2)3 alone, and neither the vapour's rate nor a ceiling on it: at 300 °C it's mostly oligomers, which may decompose far faster by themselves.", "Some of these results are doubtful; see the notes after them."], "log10 of the calculated channels' forward rate per second at 200, 300 and 400 °C": {"ωB97M-V": [-10.5, -5.0, -1.2], "PBE0-D3(BJ)": [-9.6, -4.3, -0.5], "r²SCAN-D4": [-8.3, -3.2, 0.4], "ωB97M(2)": [-10.5, -5.0, -1.2], "CCSD(T)": [-10.8, -5.3, -1.4]}, "notes_on_the_results": {"doubts": ["The splitting of Al2(N(CH3)2)6 isn't counted as decomposition. In ωB97M-V, under 0.1% of the formula units in 10 Pa are single Al(N(CH3)2)3 at 100 °C, and 16.8% at 400 °C. The total lacks their reactions with each other, and the oligomers' own channels."]}}, "H2": {"fastest_at_400_°C": "H2 → 2 H", "log10 of a ceiling on the calculated channels' forward rate per second at 200, 300 and 400 °C": {"ωB97M-V": [-39.8, -31.6, -25.8], "PBE0-D3(BJ)": [-38.0, -30.1, -24.5], "r²SCAN-D4": [-39.4, -31.3, -25.6], "ωB97M(2)": [-39.8, -31.6, -25.8], "CCSD(T)": [-40.2, -31.9, -26.1]}}}}, "simulated_growth": {"about": "Simulated every 25 °C. Growth is the metal's atoms a nm² in the last cycle, and counts from 0.15. It's unlimited, as in chemical vapour deposition, if it's over 30 or if a dose of the precursor by itself still deposits over a quarter as much after 200 to 1,900 s of it, on the shared steps, which lack any traps or routes that this cycle's add. That deposit may then still be changing, by tenfold or more. What one reactant deposits otherwise is named at about that share, and etching is a net loss of the metal. Such rates assume an endless supply of gas. Self-limited growth needn't be saturated, since the cycle may clear the residues that stop a reactant by itself. A window is where growth is self-limited, the metal's share of the deposit is within 9 at.% of the film's, the precursor doesn't go on depositing with its residues, and no foreign solid is named. One is named only if it's favoured at the end of every dose (in unlimited growth, of the precursor's), among the elements and the incomplete set of compounds, nearly all binary, that were calculated. The face also has to hold over one atom a nm² of each of its foreign elements, even if only in whole ligands, so a solid may be favoured within a window too. Of several, the one that gains most for each of its atoms is named, though another may be more stable. All four functionals put every checked deposition from a halide, a carbonyl or RuO4 too far uphill, by about half of its enthalpy's mean size, so a lack of growth, or etching, may be false even where they agree.", "doubt": "As the precursor lands, a ligand already lets go of much of its hold on the metal, so its binding includes that, and its first barriers aren't those of the whole molecule. Whether a search finds such a form is partly chance, and can make similar precursors' binding differ by over 2 eV. The precursor's carbon has no sink in the model's main runs, so any that stays shuts the face, and limits the growth by assumption. A lack of deposition by the precursor alone, or a window's upper end, is therefore no sign that it's stable. In the other limit, if its carbon can also become graphite with no barrier, which may be too easy, the precursor alone still stops up to 650 °C in rev-vdW-DF2. Other residues, or fragments that don't reach bare C, can still shut the face, so that is no sign of stability either. Near or below the simulated amounts of F* and O*, DFT's layers rebuild the face or react, so their saturation is unsure, and a real face may go on reacting.", "rev-vdW-DF2": {"outcomes": {"50 to 125 °C": "no growth of CuAl2, with solid AlF3 favoured", "150 to 175 °C": "no growth of CuAl2, with solid C favoured", "200 to 300 °C": "no growth of CuAl2, with solid C favoured; the co-reactant by itself, from the clean face, goes on depositing its own metal", "325 to 525 °C": "no growth of CuAl2, with solid Al2O3 favoured; the co-reactant by itself, from the clean face, goes on depositing its own metal", "550 °C": "the cycles deposit an excess of the co-reactant's metal, with solid Al2O3 favoured; the co-reactant by itself, from the clean face, goes on depositing its own metal", "575 to 650 °C": "the cycles deposit an excess of the co-reactant's metal, off the film's composition, with solid Al2O3 favoured; the co-reactant by itself, from the clean face, goes on depositing its own metal"}, "°C": [100, 150, 200, 250, 300, 350, 400], "Cu in a cycle": [0, 0, 0, 0.012, 0.035, 0.044, 0], "Al in a cycle": [0, 0, 0, 0.43, 0.43, 0.047, 0.007], "Cu from the precursor alone, with no sink for its carbon": [0, 0, 0, 0, 0, 0, 0], "Cu from the precursor alone, if its residues can form solids, and its carbon graphite, with no barrier": [0, 0, 0, 0, 0, 0, 0], "atoms from Al(N(CH3)2)3 alone, in one dose after a long exposure of the clean face": [0, 0, 0.28, 3.8, 34, 400, 3700], "still_changing_in_the_last_cycle": "225, 325 to 400, 500 to 525 and 575 °C", "C left in broken ligands by its first dose": [8.1, 7.2, 6.5, 6.2, 6.2, 6.1, 6.0], "at_400_°C_where_the_cycles_give_no_growth": {"left_on_each_nm2": {"O*": 14, "Cu*": 2.6, "Al*": 2.5}, "most_limiting_step": "None was confirmed. Making N(CH3)2* → CH3NCH2* + H* ten times faster both ways raises the growth a few cycles later from 0.0026 to 0.004, the most of 26 tried that pile up no residue, but that gain fades. Over the last 20 of 200 more cycles the mean growth is 0.0055 with that haste, and 0.0037 without. No other step was followed so long."}}, "r²SCAN+rVV10": {"°C": [100, 150, 200, 250, 300, 350, 400], "Cu in a cycle": [0, 0, 0, 0, 0.1, 0.23, 0.15], "Al in a cycle": [0, 0, 0, 0.27, 0.91, 0.77, 0.53], "Cu from the precursor alone, with no sink for its carbon": [0, 0, 0, 0, 0, 0, 0], "Cu from the precursor alone, if its residues can form solids, and its carbon graphite, with no barrier": [0, 0, 0, 0, 0, 0, 0], "atoms from Al(N(CH3)2)3 alone, in one dose after a long exposure of the clean face": [0, 0, 0.059, 1.9, 24, 270, 2300], "still_changing_in_the_last_cycle": "225, 275 and 375 to 625 °C", "C left in broken ligands by its first dose": [9.2, 7.8, 7.2, 7.1, 7.0, 6.5, 6.1], "at_300_°C_where_the_cycles_give_no_growth": {"left_on_each_nm2": {"F*": 5.5, "O*": 2.9, "CCCHCC*": 1.4}, "most_limiting_step": "Al* + hfac* → Al(hfac)*, in the dose and purge of Cu(hfac)(vtms). Its barrier on the bare face is 0.98 eV. Made ten times faster both ways, it raises the growth a few cycles later from 0.099 to 0.54, the most of 11 tried that pile up no residue. Over the last 20 of 200 more cycles the mean growth is 0.53 with that haste, and 0.097 without."}}, "optB88-vdW": {"outcomes": {"50 to 100 °C": "no growth of CuAl2, with solid AlF3 favoured", "125 to 200 °C": "no growth of CuAl2, with solid C favoured", "225 to 300 °C": "no growth of CuAl2, with solid C favoured; the co-reactant by itself, from the clean face, goes on depositing its own metal", "325 to 550 °C": "no growth of CuAl2, with solid Al2O3 favoured; the co-reactant by itself, from the clean face, goes on depositing its own metal", "575 °C": "the cycles deposit an excess of the co-reactant's metal, with solid Al2O3 favoured; the co-reactant by itself, from the clean face, goes on depositing its own metal", "600 °C": "growth, off the film's composition, with solid Al2O3 favoured; the co-reactant by itself, from the clean face, goes on depositing its own metal", "625 to 650 °C": "the cycles deposit an excess of the co-reactant's metal, off the film's composition, with solid AlN favoured; the co-reactant by itself, from the clean face, goes on depositing its own metal"}, "°C": [100, 150, 200, 250, 300, 350, 400], "Cu in a cycle": [0, 0, 0, 0, 0.0093, 0.02, 0.016], "Al in a cycle": [0, 0, 0, 0, 0.17, 0.074, 0.0065], "Cu from the precursor alone, with no sink for its carbon": [0, 0, 0, 0, 0, 0, 0], "Cu from the precursor alone, if its residues can form solids, and its carbon graphite, with no barrier": [0, 0, 0, 0, 0, 0, 0], "atoms from Al(N(CH3)2)3 alone, in one dose after a long exposure of the clean face": [0, 0, 0.15, 140], "still_changing_in_the_last_cycle": "275 to 300, 350, 400 to 450 and 550 °C", "C left in broken ligands by its first dose": [7.4, 6.5, 6.2, 6.2, 6.2, 6.2, 6.1], "at_400_°C_where_the_cycles_give_no_growth": {"left_on_each_nm2": {"O*": 9.7, "F*": 3.3, "Al*": 2.6, "Cu*": 2.5}, "most_limiting_step": "The face is still slowly filling with O, of which the doses remove less than they bring."}}, "RPBE": {"outcomes": {"50 to 75 °C": "no growth of CuAl2, with solid Al2O3 favoured", "100 to 250 °C": "no growth of CuAl2, with solid C favoured", "275 to 350 °C": "no growth of CuAl2, with solid Al2O3 favoured", "375 to 475 °C": "no growth of CuAl2, with solid Al2O3 favoured; the co-reactant by itself, from the clean face, goes on depositing its own metal", "500 to 600 °C": "the cycles deposit an excess of the co-reactant's metal, with solid Al2O3 favoured; the co-reactant by itself, from the clean face, goes on depositing its own metal", "625 to 650 °C": "the cycles deposit an excess of the co-reactant's metal, off the film's composition, with solid Al2O3 favoured; the co-reactant by itself, from the clean face, goes on depositing its own metal"}, "°C": [100, 150, 200, 250, 300, 350, 400], "Cu in a cycle": [0, 0, 0, 0, 0, 0.0082, 0.019], "Al in a cycle": [0, 0, 0, 0, 0, 0.0068, 0.018], "Cu from the precursor alone, with no sink for its carbon": [0, 0, 0, 0, 0, 0, 0], "Cu from the precursor alone, if its residues can form solids, and its carbon graphite, with no barrier": [0, 0, 0, 0, 0, 0, 0], "atoms from Al(N(CH3)2)3 alone, in one dose after a long exposure of the clean face": [0, 0, 0, 0, 0, 0.063, 1.2], "still_changing_in_the_last_cycle": "400 to 575 °C", "earlier_cycles_that_did_grow_where_the_last_doesn't,_if_ten_or_more": {"50 °C": 24}, "C left in broken ligands by its first dose": [2.0, 2.3, 1.6, 1.4, 1.4, 1.5, 1.5], "at_400_°C_where_the_cycles_give_no_growth": {"left_on_each_nm2": {"O*": 9.5, "Al*": 5.7, "Cu*": 1.6, "F*": 1.2}, "most_limiting_step": "The face is still slowly filling with O, of which the doses remove less than they bring."}}, "rev-vdW-DF2, if every adsorbate crowds every other": {"50 to 175 °C": "no growth of CuAl2, with solid AlF3 favoured", "200 to 450 °C": "no growth of CuAl2, with solid C favoured", "475 to 575 °C": "no growth of CuAl2, with solid Al2O3 favoured; the co-reactant by itself, from the clean face, goes on depositing its own metal", "600 to 625 °C": "growth, off the film's composition, with solid Al2O3 favoured; the co-reactant by itself, from the clean face, goes on depositing its own metal", "650 °C": "the cycles deposit an excess of the co-reactant's metal, off the film's composition, with solid Al2O3 favoured; the co-reactant by itself, from the clean face, goes on depositing its own metal"}}, "one_simulated_cycle": {"about": "Cycle 100 of rev-vdW-DF2's simulation at 400 °C, on each nm². Only the largest amounts are given.", "doses": [{"dose": "Cu(hfac)(vtms)", "gases_given_off_less_taken_up": {}, "left_after_its_purge": {"O*": 14, "Cu*": 2.6, "Al*": 2.5}, "change_in_solids": {}}, {"dose": "Al(N(CH3)2)3", "gases_given_off_less_taken_up": {"Al(N(CH3)2)3(g)": 0.96, "[Al(N(CH3)2)3]2(g)": -0.51, "CH3NCH2(g)": 0.041, "AlH(N(CH3)2)2(g)": 0.041}, "left_after_its_purge": {"O*": 14, "Cu*": 2.6, "Al*": 2.5}, "change_in_solids": {}}, {"dose": "H2", "gases_given_off_less_taken_up": {"HN(CH3)2(g)": 0.024, "H2(g)": -0.015}, "left_after_its_purge": {"O*": 14, "Cu*": 2.6, "Al*": 2.5}, "change_in_solids": {"CuAl(s)": 0.031}}]}, "simulated_window_up_to_400_°C": {"rev-vdW-DF2": "none", "r²SCAN+rVV10": "none", "optB88-vdW": "none", "RPBE": "none", "agreement": "No functional has one.", "rev-vdW-DF2, if every adsorbate crowds every other": "none"}}